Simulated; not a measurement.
{"formula": "B6P", "space_group": "R-3m", "property": "sound speeds, the Debye temperature, and rough estimates of the thermal conductivity", "method": {"name": "Christoffel's equation for sound, starting from the crystal as relaxed in r²SCAN+D4", "program": "dft", "run_in": "r²SCAN+D4", "by_quantity": ["Debye temperature, longitudinal speed of sound, transverse speed of sound: r²SCAN+D4, from the elastic constants"], "in_general": "The elastic constants, from strained cells in the ground state's own method, give the speeds and the Debye temperature. Cahill's model gives the conductivity of a glass, and Slack's formula a rough one for the crystal, with no scattering calculated and the anharmonicity guessed from Poisson's ratio. In our test on 51 measured crystals, with r²SCAN's elastic constants, Slack's was typically off by a factor of 2.6, either way. The ground state's own program gives the stresses. Our own scripts fit the elastic constants to them, and apply the published formulas."}, "structure": {"cell": {"a": 5.965, "c": 11.793}, "sites": [["B", "18h", 0.1046, 0.8954, 0.3825], ["B", "18h", 0.1555, 0.8445, 0.5284], ["P", "6c", 0, 0, 0.0949]], "relaxed_in": "r²SCAN+D4", "starting_structure": "a calculated one from the Materials Project"}, "values": {"longitudinal_sound_speed_of_a_polycrystal_in_km/s": 13.57, "shear_sound_speed_of_a_polycrystal_in_km/s": 8.84, "Debye_mean_of_the_sound_speeds_in_km/s": 9.69, "highest_sound_speed_in_any_direction_in_km/s": 13.9, "lowest_sound_speed_in_any_direction_in_km/s": 8.62, "acoustic_impedance_of_a_polycrystal_in_MRayl": 35.7, "Debye_temperature_from_the_elastic_constants_in_K": 1405, "least_lattice_thermal_conductivity_at_300_K_by_Cahill's_model_in_W/(m_K)": 1.8, "lattice_thermal_conductivity_at_300_K_by_Slack's_formula_in_W/(m_K)": 135.5}, "notes_on_the_results": {"notes": ["Sound, from the elastic constants by the DFT code's r²SCAN+D4: in a polycrystal 13.57 km/s lengthwise and 8.84 in shear, from a bulk modulus of 210 GPa, a shear modulus of 205 GPa and a density of 2.63 g/cm³. Its acoustic impedance is 35.7 MRayl.", "The three waves' speeds in km/s are 13.80, 9.09 and 8.73 along a; 12.82, 8.97 and 8.97 along c. Over all directions they range from 8.62 to 13.90.", "Debye temperature: 1405 K, from a mean speed of 9.69 km/s, which is over the single crystal's directions and weights the slowest waves most.", "Cahill's model gives 1.80 W/(m K) at 300 K for the conductivity that its lattice would have as a glass, which is roughly the least that it could have.", "Slack's formula gives 140 W/(m K) at 300 K, for 14 atoms in the primitive cell and a Grüneisen parameter of 1.06, which is only guessed from Poisson's ratio, 0.13. No scattering of phonons was calculated.", "A scan of these strained cells with the program dftd4 found no sharp step in D4."]}, "run_times": {"this_calculation": ["r²SCAN+D4 relaxation in a fixed cell for the elastic constants, 4 runs (14 atoms, 175 k-points): from 4 s (4 steps) to 6 s (5 steps) on 16 vCPUs (AMD EPYC), summing to 21 s.", "r²SCAN+D4 relaxation in a fixed cell for the elastic constants (14 atoms, 175 k-points, 2 steps): 4 s on 4 vCPUs (AMD EPYC).", "dftd4, D4 dispersion coefficients under strain (14 atoms): 2 s on 4 vCPUs (AMD EPYC).", "Together these used 6.0 vCPU-minutes."]}}